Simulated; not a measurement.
{"formula": "KCu2PdBr8", "space_group": "P-1", "property": "relaxed structure and formation energy", "method": {"name": "r²SCAN+U+rVV10 (U = 3 eV on Cu)", "program": "dft", "known_error": "On oxides, oxysalts and halides of mono- and divalent Cu in our tests, each left out of the fit of its elements' energies, it missed measured formation enthalpies by 0.02 eV per atom on average. Its competing phases and elements may have used any of our builds. Put on one zero, their energies agreed within 0.13 meV per atom in nine of ten, but about one magnetic run in fifty ended in another state."}, "notes": ["A learned potential took the relaxation's first steps, and DFT finished it. No distortion of lower symmetry was looked for, except any that an order of spins or orbitals brings, so the crystal may be unstable against one.", "The hull is built from a list of measured and predicted phases of these elements, in the same method. Most of those were relaxed by a learned potential and then loosely by DFT, which in a few left the potential's cell as it was.", "The energies of the metals with a U, and of O₂, F₂ and Cl₂, each have a shift that is fitted to measured formation enthalpies.", "The states at the Fermi level are averaged over about 0.1 eV.", "A label such as Br1 counts that element's sites, in the structure's order.", "Our list of phases has no other structure of this formula, so none was compared.", "r²SCAN+U+rVV10 can choose the wrong magnetic order, or give one to a crystal that really has none."], "caution": "Some of these results are doubtful; see the notes after them.", "structure": {"cell": {"a": 5.777, "b": 6.106, "c": 10.353, "alpha": 73.76, "beta": 86.69, "gamma": 86.76}, "sites": [["K", "1a", 0, 0, 0], ["Cu", "2i", 0.4992, 0.4313, 0.6787], ["Pd", "1b", 0, 0, 0.5], ["Br", "2i", 0.2009, 0.7285, 0.6972], ["Br", "2i", 0.2338, 0.9072, 0.3067], ["Br", "2i", 0.2685, 0.3144, 0.5026], ["Br", "2i", 0.4669, 0.2975, 0.9138]], "relaxed_in": "r²SCAN+U+rVV10 (U = 3 eV on Cu)", "before_relaxation": {"source": "a calculated one from the Alexandria database", "space_group": "P-1", "cell": {"a": 5.916, "b": 6.178, "c": 10.808, "alpha": 73.82, "beta": 86.4, "gamma": 85.69}, "sites": [["K", "1a", 0, 0, 0], ["Cu", "2i", 0.4907, 0.4245, 0.6715], ["Pd", "1b", 0, 0, 0.5], ["Br", "2i", 0.1901, 0.72, 0.6903], ["Br", "2i", 0.2213, 0.8989, 0.3111], ["Br", "2i", 0.2846, 0.3067, 0.5008], ["Br", "2i", 0.4636, 0.3019, 0.9001]]}}, "values": {"formation_energy_eV_per_atom": -0.593, "energy_above_hull_meV_per_atom": 100, "band_gap_eV": 0.0, "states_at_fermi_level_per_eV_per_atom": 0.32, "unenhanced_sommerfeld_coefficient_mJ_per_K2_per_mol_of_atoms": 0.76, "density_g_per_cm3": 4.33, "volume_Å3_per_atom": 29.15, "magnetic_order": "antiferromagnetic", "kind_of_order_is_decided_in_this_method": true, "net_moment_μB_per_formula_unit": 0.0, "dimensions_of_bonding": 3, "is_polar": false, "nearest_neighbours_Å": {"Cu–Br": 2.34, "Pd–Br": 2.53, "K–Br": 3.28}, "neighbours": {"K": "8 Br (6 at 3.28 to 3.52 and 2 at 4.02 Å)", "Cu": "5 Br at 2.34 to 2.59 Å", "Pd": "6 Br (4 at 2.53 and 2 at 2.54 Å) [PdBr₆ octahedron, angles 80 to 100°]", "Br1": "1 Cu at 2.47 Å, 1 Pd at 2.53 Å (Cu–Br–Pd 125°) and 1 K at 4.02 Å", "Br2": "1 Cu at 2.48 Å, 1 Pd at 2.53 Å (Cu–Br–Pd 126°) and 1 K at 3.41 Å", "Br3": "2 Cu at 2.46 and 2.59 Å and 1 Pd at 2.54 Å", "Br4": "1 Cu at 2.34 Å and 2 K at 3.28 and 3.52 Å"}, "shortest_distances_of_other_pairs_Å": {"Cu–Cu": 3.56}, "lowest_mixture_of_other_formulas": [{"formula": "CuBr2", "space_group": "C2/m", "share_of_atoms": 0.5, "formation_energy_eV_per_atom": -0.451, "structure_is_from": "the Materials Project"}, {"formula": "K2PdBr6", "space_group": "P4/mnc", "share_of_atoms": 0.375, "formation_energy_eV_per_atom": -1.112, "structure_is_by_analogy": true}, {"formula": "PdBr2", "space_group": "P2_1/c", "share_of_atoms": 0.125, "formation_energy_eV_per_atom": -0.4, "structure_is_by_analogy": true}], "energy_above_that_mixture_meV_per_atom": 100}, "notes_on_the_results": {"notes": ["Through its 5 Br, Cu shares an edge with 1 Cu, and corners with 4 Pd. Through its 6 Br, Pd shares corners with 8 Cu. That count leaves out K.", "The formation energy is relative to bcc K, Cu's fitted energy, fcc Pd (ferromagnetic in r²SCAN+rVV10, unlike the real metal; the moments lower that metal by about 10 meV per Pd atom) and solid Br₂.", "Occupations of the d shells' natural orbitals, out of 1 for each spin, with U = 3 eV on Cu: Cu, majority 1.00 × 3, 0.99, 0.96 and minority 1.00 × 2, 0.99, 0.98, 0.74.", "The electrons with a U may settle in several states, and this is the lowest that a search found in this cell.", "The crystal comes out as a metal with its U, which suits insulators: a U favours moments, and an order of charges or orbitals that would open a gap can be missed."]}, "run_times": {"relaxation_and_ground_state": ["The learned potential PET-MAD, first guess at the structure, which DFT may not use (12 atoms): 13 s on 4 vCPUs (AMD EPYC).", "r²SCAN+U+rVV10 single point, 22 runs: from 7 s (12 atoms, 60 k-points, light settings) to 94 s (24 atoms, 135 k-points, spin-polarised) on 16 vCPUs (Intel Xeon), summing to 9.8 min.", "r²SCAN+U+rVV10 search for the lowest filling of the orbitals (12 atoms, 12 k-points, spin-polarised, light settings): 66 s on 4 vCPUs (Intel Xeon).", "r²SCAN+U+rVV10 search for the lowest filling of the orbitals (24 atoms, 8 k-points, spin-polarised, light settings): 26 s on 16 vCPUs (Intel Xeon).", "r²SCAN+U+rVV10 relaxation, 2 runs (spin-polarised, 8 steps): 57 s (12 atoms, 120 k-points) and 3.4 min (24 atoms, 60 k-points) on 16 vCPUs (Intel Xeon).", "r²SCAN+U+rVV10 single point with band energies (24 atoms, 135 k-points, bands at 214 k-points, spin-polarised): 5.2 min on 16 vCPUs (Intel Xeon).", "Together these used 5.3 vCPU-hours."]}}